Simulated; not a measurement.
{"formula": "Fe3Si", "space_group": "Fm-3m", "property": "relaxed structure and ground state", "method": {"name": "r²SCAN+D3", "program": "dft", "in_general": "The crystal is relaxed with density functional theory in a plane-wave PAW code, using r²SCAN+D3, with spin. That is r²SCAN, a meta-GGA functional, with the D3(BJ) correction for dispersion forces. DFT starts from a learned potential's guess (PET-MAD or PET-OMat) where that lies near the starting structure, and from the starting structure too where the guess goes far. A few collinear magnetic orders are tried wherever a moment survives, and the relaxation keeps the starting symmetry unless such an order lowers it. All this is at 0 K, for perfectly ordered crystals, without zero-point energy, spin–orbit coupling or a Hubbard U. D3 adds an attraction between pairs of atoms, whose strength goes by their elements and their numbers of neighbours. It is used with Becke–Johnson damping and without its three-body term. D4 has one, but its pair terms differ too, since they depend on charges and have other fitted numbers. In the binding between layers, chains or molecules, that difference outweighed the triples in about half of 38 crystals that we compared. For some elements the pairs' strength can change abruptly with the number of neighbours, which put steps of up to 75 meV per atom in the energies of their measured crystals as we scaled the cells. Such steps turned up with Cr, Mn, Fe, Co, Ni, Ge, Mo, Tc, Ru, Pd, In, Sn, W, Re, Tl and Pb, though seldom with some of them.", "caveats": ["In our tests, without D3, r²SCAN made most magnetic metals' net moments too large, a few by over half. A weak moment can be several times too large, and even a large one may not be real.", "r²SCAN puts the magnetic metals Cr, Fe and Co too low in energy beside many of their compounds, so one that has been made can seem unstable, most of all where that element is among its competing phases. In our tests, the formation energies of CoSb, Co₂P, Zr₂Co, HfCo₂, FeGe, FeSi and Cr₃Si lay about 0.1 to 0.2 eV per atom above measured ones, but those of Pt's alloys with Cr or Fe (CrPt₃, FePt, FePt₃ and Fe₃Pt) lay about as far below."]}, "notes": ["r²SCAN puts the magnetic metals Cr, Fe and Co too low in energy beside many of their compounds, so one that has been made can seem unstable, most of all where that element is among its competing phases. In our tests, the formation energies of CoSb, Co₂P, Zr₂Co, HfCo₂, FeGe, FeSi and Cr₃Si lay about 0.1 to 0.2 eV per atom above measured ones, but those of Pt's alloys with Cr or Fe (CrPt₃, FePt, FePt₃ and Fe₃Pt) lay about as far below.", "In our tests, without D3, r²SCAN made most magnetic metals' net moments too large, a few by over half. A weak moment can be several times too large, and even a large one may not be real.", "The dispersion term of r²SCAN+D3 can change abruptly with an atom's number of neighbours. As we scaled measured crystals' cells, this put steps of up to 43 meV per atom in the energies of some with Fe. We didn't check this crystal or its elements' references for such a step. One could make its cell and energy wrong."], "values": {"volume_Å3_per_atom": 10.94, "density_g_per_cm3": 7.43, "formation_energy_eV_per_atom": -0.237, "band_gap_eV": 0.0, "magnetic_order": "ferromagnetic", "net_spin_moment_μB_per_formula_unit": 6.44, "largest_atomic_spin_moment_μB": 2.64}, "structure": {"cell": {"a": 5.593}, "sites": [["Fe", "4a", 0, 0, 0], ["Fe", "8c", 0.25, 0.25, 0.25], ["Si", "4b", 0.5, 0.5, 0.5]], "relaxed_in": "r²SCAN+D3", "starting_structure": "a measured one from the Crystallography Open Database", "before_relaxation": {"space_group": "Fm-3m", "cell": {"a": 5.662}, "sites": [["Fe", "4a", 0, 0, 0], ["Fe", "8c", 0.25, 0.25, 0.25], ["Si", "4b", 0.5, 0.5, 0.5]]}}, "measured": ["Measured at an unlisted temperature: a = 5.662 Å (Buschow et al., Journal of Magnetism and Magnetic Materials, 1983; COD 9015475). The relaxed volume is 3.6% smaller."], "notes_on_the_results": {"notes": ["Relaxed Fe₃Si: space group Fm-3m, 4 atoms in the primitive cell, 10.94 Å³ per atom, 7.43 g/cm³", "Neighbours: Fe1 has 8 Fe at 2.42 Å and 6 Si at 2.80 Å. Fe2 has 4 Si at 2.42 Å and 10 Fe (4 at 2.42 and 6 at 2.80 Å). Si has 14 Fe (8 at 2.42 and 6 at 2.80 Å). The shortest Si–Si distance is 3.96 Å.", "Formation energy: −0.237 eV per atom, from ferromagnetic bcc Fe (space group Im-3m) and Si (space group Fd-3m).", "Magnetism: ferromagnetic, with a net moment of 6.44 μB per formula unit (μ₀M = 1.715 T). The moments within atomic spheres, whose radii are about 0.4 of each atom's shortest bond and so grow with it, are Fe1 2.64, Fe2 2.09, Si −0.09 μB.", "This is the lowest state found from 14 collinear starts. On the structure relaxed from parallel spins, rougher runs with fewer k-points give the states these energies in meV per Fe, by the share of pairs that are opposed: parallel, 0; 1/4 of Fe1–Fe2 at 2.42 Å and 1/3 of Fe2–Fe2 at 2.80 Å, +79; 1/4 of Fe1–Fe2 at 2.42 Å and half of Fe2–Fe2 at 2.80 Å, +80; all of Fe1–Fe2 at 2.42 Å and none of Fe2–Fe2 at 2.80 Å (1.6 to 2.0 μB on Fe), +411. With each relaxed and with the full k-points, the best other state of short period lies 76 meV per Fe higher. An order that turns over less often, as with two layers up and two down, or unevenly, as with one spin in four, lies closer to parallel spins, at +61 meV per Fe with the full k-points, but isn't counted as the best other state. The list leaves out further states, from +151 up.", "Band gap (r²SCAN+D3): none, so it is a metal. The density of states at the Fermi level, averaged over about 0.1 eV, is 0.68 per eV per atom. Its spin polarisation is 37%, in favour of the minority spin."]}, "run_times": {"this_calculation": ["r²SCAN+D3 single point, 16 runs: from 4 s (4 atoms, 6×6×6 k-mesh, spin-polarised) to 2.2 min (8 atoms, 512 k-points, spin-polarised, light settings) on 4 vCPUs, summing to 5.4 min.", "r²SCAN+D3 single point, 3 runs (spin-polarised): from 15 s (8 atoms, 1,323 k-points) to 20 s (16 atoms, 500 k-points) on 16 vCPUs (AMD EPYC), summing to 51 s.", "r²SCAN+D3 relaxation (4 atoms, 1,024 k-points, spin-polarised, 6 steps): 23 s on 4 vCPUs (AMD EPYC).", "r²SCAN+D3 relaxation, 4 runs (spin-polarised): from 19 s (8 atoms, 500 k-points, 7 steps) to 2.4 min (16 atoms, 210 k-points, 10 steps) on 16 vCPUs, summing to 4.2 min.", "r²SCAN+D3 single point with band energies (4 atoms, 17×17×17 k-mesh, bands at 177 k-points, spin-polarised): 23 s on 4 vCPUs (AMD EPYC).", "s-dftd3, D3 dispersion energies at several volumes (4 atoms): 1 s on 4 vCPUs (AMD EPYC).", "Together these used 1.8 vCPU-hours."]}}